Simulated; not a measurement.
{"formula": "In7Te10", "space_group": "R32", "property": "orbital make-up of the electronic states", "method": {"name": "r²SCAN+rVV10, with Löwdin's projections of the states", "program": "our DFT code", "known_error": "In our tests on 61 crystals, our DFT code and VASP agreed within 0.05 eV on a centre and 1 point on a share nine times in ten, but another choice of orbitals often changes a share by 10 to 60% of itself, and typically moves a centre by 0.1 eV, or by 0.3 for an early metal's d and 0.7 for a metal's p."}, "notes": ["Our DFT code projects the states on free atoms' orbitals, made orthogonal by Löwdin's method, and our own script averages over energy, so counts and shares are approximate.", "A shell's centre is the mean energy of the middle 80% of its filled states, over all its element's atoms, and its marks are the means around their 10% and 90% points. Its count includes its share of the bonds, so a formally empty shell has one too.", "Energies are from the valence-band top, and states are counted down to −17 eV. A shell may have gaps between its marks, so its centre is a mean and needn't be a level. Weight in a distant band can pull a mark far out, and the centre too.", "The shares of the highest filled and the lowest empty state are means over any states that are degenerate with them. Those within 0.3 eV can differ, since a flatter band nearby can outweigh that state.", "The rest of the states lies in shells that aren't named, such as most elements' outer s, or in no orbital, as between the atoms.", "These states are calculated without spin–orbit coupling, which would split In 5p and Te 5p.", "The remaining notes are on the crystal's structure and ground state.", "The gap in r²SCAN+rVV10 is typically 20 to 30% too narrow, by our tests.", "With spin–orbit coupling a gap in r²SCAN+rVV10 is usually too narrow, so it needn't be nearer the real one than the gap without."], "caution": "The crystal's structure or ground state is in some doubt; see the notes after the results.", "structure": {"cell": {"a": 14.998, "c": 19.016}, "sites": [["In", "6c", 0, 0, 0.073], ["In", "18f", -0.001, 0.5789, 0.2512], ["In", "18f", 0.0833, 0.8884, 0.2699], ["Te", "6c", 0, 0, 0.3362], ["Te", "9d", 0.402, 0, 0], ["Te", "9e", 0.8366, 0, 0.5], ["Te", "18f", 0.0297, 0.5642, 0.398], ["Te", "18f", 0.0444, 0.1933, 0.1299]], "relaxed_in": "r²SCAN+rVV10", "starting_structure": "a measured one from the Crystallography Open Database"}, "values": {"filled_shells": {"In 5s": {"electrons_per_atom": 1.1, "centre_eV": -5.86, "lower_mark_eV": -11.0, "upper_mark_eV": -3.5}, "In 5p": {"electrons_per_atom": 1.7, "centre_eV": null, "lower_mark_eV": null, "upper_mark_eV": -1.3}, "Te 5s": {"electrons_per_atom": 1.7, "centre_eV": -10.74, "lower_mark_eV": -11.9, "upper_mark_eV": -6.7}, "Te 5p": {"electrons_per_atom": 4.3, "centre_eV": -2.24, "lower_mark_eV": -5.1, "upper_mark_eV": -0.7}}, "shares_within_0.3_eV_of_the_valence_band_top_percent": {"Te 5p": 95, "In 5p": 3, "Te 5s": 1, "In 5s": 1, "the rest": 1}, "shares_within_0.3_eV_of_the_conduction_band_bottom_percent": {"Te 5p": 42, "In 5s": 37, "In 5p": 12, "Te 5s": 4, "the rest": 5}, "shares_of_the_highest_filled_state_percent": {"Te 5p": 96, "In 5p": 2, "the rest": 1}, "shares_of_the_lowest_empty_state_percent": {"In 5s": 45, "Te 5p": 36, "Te 5s": 13, "In 5p": 3, "the rest": 3}}, "ground_state": {"method": "r²SCAN+rVV10", "program": "our DFT code", "energy_above_hull_meV_per_atom": 0, "magnetic_order": "none"}, "notes_on_the_results": {"notes": ["Part of In 5p lies far down, among the s bands, which pull its lower mark down to −11.1 eV, and can pull its centre too, which comes out at −4.31 eV, so neither is given as a value.", "The remaining notes are on the crystal's structure and ground state.", "The ground state's band edges weren't searched for again with spin–orbit coupling, so its gap with that may be too wide."]}, "run_times": {"this_property": ["Our DFT code, r²SCAN+rVV10 single point with density of states (34 atoms, 3×3×3 k-mesh, 6×6×6 k-mesh for the density of states): 4.3 min on 16 vCPUs (AMD EPYC)."]}}